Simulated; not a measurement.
{"formula": "CaAlO(BO3)", "space_group": "Ccc2", "property": "band gap under pressure", "method": {"name": "r²SCAN, from cells of slightly less and more volume with the shape and atoms relaxed, at 0 K", "program": "dft", "known_error": "In our tests of r²SCAN on nine mostly stiff crystals without moments, the gap's dE/d ln V was on average 1.0 eV from the measured one and its dE/dP 7 meV per GPa, though a soft crystal's error per GPa can be many times that."}, "notes": ["The remaining notes are on the crystal's structure and ground state.", "The gap in r²SCAN is typically 20 to 30% too narrow, by our tests."], "caution": "Some of these results are doubtful; see the notes after them.", "structure": {"cell": {"a": 8.259, "b": 15.232, "c": 5.751}, "sites": [["Ca", "8d", 0.1426, 0.093, 0], ["Al", "8d", 0.0136, 0.294, 0.2713], ["B", "8d", 0.2368, 0.39, 0.5342], ["O", "8d", 0.0316, 0.2332, 0.018], ["O", "8d", 0.131, 0.0579, 0.5632], ["O", "8d", 0.1511, 0.3671, 0.7316], ["O", "8d", 0.1881, 0.3611, 0.3169]], "relaxed_in": "r²SCAN", "starting_structure": "a measured one from the Crystallography Open Database"}, "values": {"gap_slope_with_pressure_meV_per_GPa": null, "gap_slope_with_log_volume_eV": null, "least_direct_gap_slope_with_log_volume_eV": -5.27, "hydrostatic_bulk_modulus_GPa": 93.5}, "ground_state": {"method": "r²SCAN", "program": "dft", "energy_above_hull_meV_per_atom": 10, "band_gap_eV": 5.46, "magnetic_order": "none"}, "notes_on_the_results": {"notes": ["With 2% less and more volume (steps of 0.02 in ln V), and the shape and atoms relaxed, the pressure changes by +1.94 and −1.80 GPa, which is a bulk modulus of 93.5 GPa. Each 1% of volume changes a by 0.40%, b by 0.35% and c by 0.25%.", "The r²SCAN gap changes by +73 meV when squeezed and by −106 meV when stretched. Those make no single slope, as the top of the valence bands moves to another k-point when squeezed. The squeezed side alone gives a dE/d ln V of −3.63 eV and the stretched side −5.32, and neither counts as a result.", "The least direct gap changes by +104 meV when squeezed and by −107 meV when stretched, so its dE/d ln V is −5.27 eV and its dE/dP is 56.4 meV per GPa."]}, "run_times": {"this_property": ["r²SCAN relaxation in a fixed cell, 6 runs (28 atoms, 120 k-points): from 17 s (3 steps) to 42 s (5 steps) on 16 vCPUs (AMD EPYC), summing to 3.0 min.", "r²SCAN single point with band energies, 3 runs (28 atoms, 24 k-points): from 12 s (bands at 31 k-points) to 14 s (bands at 30 k-points) on 16 vCPUs (AMD EPYC), summing to 38 s.", "Together these used 57 vCPU-minutes."]}}